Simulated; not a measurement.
{"material": "amorphous SiO₂/largely crystalline HfO₂ with an oxide layer of 75% Sr and 25% Tc", "family": "dipole layers between amorphous silica and largely crystalline hafnia", "design": {"dopant": "Tc", "codopant": "Sr", "share": 75}, "added_cations_1e14_per_cm2": {"Sr": 5.44, "Tc": 1.81}, "method": "Learned potentials made this structure. NEP89 quenched the two films, and PET-MAD relaxed them, and then, with every mass set to 25 u, melted the middle of the stack at 5000 K, held it at 3200 K for 4.5 ps, cooled it to 1400 K in 9 ps and then to 100 K, and relaxed it. r²SCAN at 500 eV (PAW, Γ point, dipole correction) then relaxed it for up to 12 steps, towards 0.12 eV/Å. Atoms tagged 0 stayed where the potentials put them, and those tagged 2 moved as one body. The undoped stacks' and crystalline oxides' values were calculated beforehand in the DFT code, with the same PAW files. A threshold shift is the vacuum step of a blank, which is the same stack with a layer of HfO₂, less this stack's. In trials with Tc alone, no chain of bonds joined the silica to the hafnia in 8 of 11 cells. The shift of such a cell is that of two separate faces with the oxide between them, and not of a bonded gate stack.", "check_against_measurements": "This method missed its check: for six elements, differences between mean shifts were 0.32 V off, where 0.25 was allowed and predicting no change gives 0.44. That supports a large change's direction, and not its size. The other quantities are unchecked. Measured with Sr alone, in other stacks: the most negative of five caps of unknown dose (Kirsch et al., Applied Physics Letters, 2008), whose shifts were 0.25 to 0.6 V in size (Sivasubramani et al., VLSI Symposium 2007). No measured shift was compared for Tc.", "limits": "There is no silicon channel, gate metal or fixed charge, and the layer was put at the interface by hand. The potentials have no explicit long-range electrostatics. PET-MAD's energies favour large dipoles more than r²SCAN's do, so it probably exaggerates differences between layers. The slab's free faces can set its gap. The melt's height is fixed by an assumed volume for each oxide, which the added thickness mostly repeats.", "note": "This is one small glass. Its step scatters from glass to glass by 0.6 to 1.2 V, depending on the layer, so only the mean of many is a prediction. A state's shares are as the DFT code divides it among the atoms, and another division would give other shares.", "zero_of_the_shifts": "The blank only adds HfO₂ to HfO₂, which should shift nothing, yet its vacuum step lies 0.26 ± 0.05 V from that of the stack with no layer, for an unknown cause. So the zero of these shifts is unsure by about that much, and those from the blank were mostly more negative than the measured ones.", "threshold_shift_of_all_cells_V": {"mean": -0.883, "standard_error": 0.09, "cells": 110, "mean_from_the_stack_with_no_layer": -0.602}, "r2SCAN": {"vacuum_step_hafnia_less_silica_eV": -0.647, "slab_gap_eV": 1.284, "highest_filled_state_shares": {"O": 0.95, "Si": 0.0, "Hf": 0.05, "Sr": 0.0, "Tc": 0.0}, "lowest_empty_state_shares": {"O": 0.5, "Si": 0.0, "Hf": 0.02, "Sr": 0.0, "Tc": 0.48}, "threshold_shift_V": -0.768, "largest_force_left_eV_per_angstrom": 0.53, "dopants": {"Sr": {"effective_coordination_number": 5.41, "oxygen_bond_angstrom": 2.535, "share_of_its_oxygens_on_Si": 0.76, "share_of_its_oxygens_on_Hf": 0.28}, "Tc": {"effective_coordination_number": 3.94, "oxygen_bond_angstrom": 1.722, "share_of_its_oxygens_on_Si": 0.0, "share_of_its_oxygens_on_Hf": 0.38}}, "Si_O_Si_bridges": 42, "oxygens_on_one_Si": 13, "O_O_bonds": 0}, "structure_from_the_learned_potentials": {"cell_angstrom": [10.5, 10.5, 30.0], "elements": "O O O O O Si Si O Si Si Si O Si Si O O O Si O Si Si O O Si Si Si O O O O O Si O O O O O O O O Si O O O Si O O O O O O O O Si O O O Si Si O Si Si Si O Si O Si O O O O O Hf O O O Hf O Hf O O O O O O O Hf O O O Hf Hf O O O O Hf O O O O O O Hf Hf O Hf O Hf O O Hf O O Hf Hf O O Hf O Hf O Hf O Hf O Hf O O Hf O Hf O O Hf O O O O O O O Hf Hf Sr Sr O O O Sr Sr O O Tc O O O O Sr Tc Sr O O O O", "tags": "101011000000111100101101001100010011001110100001010111001011010010110110211222221212112212212221212111111112222111222112211211122212121221211211111111111111111111111", "positions_angstrom": [[8.677, 6.153, 12.498], [6.463, 9.793, 5.404], [6.82, 4.433, 12.201], [7.145, 3.904, 5.784], [2.7, 3.099, 12.736], [9.361, 0.893, 9.141], [5.062, 9.721, 6.242], [4.737, 3.018, 6.328], [2.286, 0.317, 6.321], [1.471, 7.931, 7.59], [6.609, 5.971, 8.677], [3.157, 4.156, 8.057], [2.722, 4.686, 12.269], [7.929, 5.398, 11.352], [1.13, 8.1, 9.212], [2.749, 0.549, 12.928], [5.326, 6.929, 8.302], [5.747, 4.28, 6.519], [4.287, 5.118, 12.37], [3.699, 2.698, 7.517], [0.196, 8.866, 10.334], [4.544, 1.847, 11.358], [3.79, 0.089, 5.685], [3.747, 1.795, 12.849], [8.681, 3.822, 6.352], [6.807, 9.943, 8.671], [10.407, 10.41, 9.862], [7.899, 1.319, 14.998], [4.597, 8.189, 6.132], [6.177, 4.528, 8.07], [0.676, 4.201, 8.696], [3.68, 1.407, 10.007], [8.748, 3.639, 7.972], [8.982, 10.395, 5.464], [0.858, 9.043, 11.77], [6.896, 6.059, 10.257], [1.889, 9.407, 7.033], [8.011, 6.479, 7.956], [9.735, 2.279, 9.925], [7.732, 0.768, 9.075], [2.156, 3.947, 9.358], [4.516, 2.015, 8.736], [4.958, 1.771, 13.887], [9.978, 0.842, 7.68], [9.97, 1.032, 6.065], [5.452, 10.163, 7.781], [8.366, 7.775, 5.641], [2.29, 2.4, 9.943], [2.732, 6.909, 7.338], [9.924, 2.338, 13.803], [0.962, 0.732, 5.457], [10.089, 2.0, 16.507], [3.298, 10.391, 10.074], [9.14, 2.356, 15.224], [9.45, 2.54, 5.705], [2.49, 1.681, 7.195], [8.445, 0.138, 11.767], [7.912, 9.303, 5.982], [7.998, 9.18, 11.23], [6.702, 9.225, 10.15], [9.066, 6.73, 6.696], [5.665, 5.189, 13.151], [4.341, 6.862, 6.992], [4.889, 5.607, 6.088], [7.172, 7.595, 13.947], [9.337, 5.275, 6.014], [9.696, 3.766, 9.25], [9.146, 8.321, 10.43], [0.046, 7.358, 7.026], [2.431, 4.867, 10.636], [9.026, 4.6, 10.442], [7.828, 9.237, 7.616], [9.494, 9.379, 23.056], [6.494, 6.116, 17.404], [0.054, 6.421, 17.379], [0.106, 0.629, 22.777], [6.825, 7.628, 24.148], [5.674, 2.378, 24.587], [4.234, 2.377, 23.067], [2.866, 9.37, 24.529], [8.897, 9.367, 20.939], [0.422, 5.879, 24.593], [5.72, 4.504, 14.603], [5.674, 5.882, 24.587], [9.635, 4.184, 18.716], [9.315, 0.481, 18.848], [6.826, 4.129, 24.153], [2.864, 5.873, 24.541], [1.675, 8.642, 16.983], [0.107, 4.127, 22.78], [9.491, 2.379, 23.059], [2.708, 7.728, 20.418], [2.829, 0.627, 22.582], [5.354, 4.127, 22.771], [2.865, 2.369, 24.546], [7.701, 8.456, 12.655], [9.492, 5.879, 23.056], [3.897, 9.266, 20.84], [0.422, 2.376, 24.596], [0.679, 7.879, 14.54], [9.368, 9.099, 16.494], [8.764, 7.896, 18.617], [9.395, 5.917, 20.94], [5.063, 9.513, 19.1], [8.406, 4.148, 20.487], [6.973, 5.527, 20.16], [6.786, 4.467, 16.231], [5.356, 7.625, 22.761], [4.237, 5.875, 23.066], [2.832, 7.615, 22.581], [8.113, 2.382, 24.525], [8.117, 7.502, 20.45], [2.621, 6.303, 15.836], [4.497, 0.732, 18.148], [1.574, 7.624, 24.166], [1.572, 4.124, 24.172], [8.082, 4.129, 22.568], [1.772, 5.716, 19.419], [5.333, 6.158, 19.166], [8.082, 0.633, 22.568], [6.823, 0.629, 24.15], [3.922, 5.927, 20.88], [10.471, 9.24, 18.257], [8.113, 9.379, 24.517], [3.006, 4.006, 20.402], [9.417, 2.36, 20.939], [8.15, 0.745, 20.47], [2.829, 4.116, 22.588], [0.423, 9.376, 24.594], [4.239, 9.375, 23.059], [1.5, 3.123, 19.44], [1.574, 0.625, 24.168], [3.38, 8.716, 14.691], [0.11, 7.629, 22.772], [5.362, 2.28, 19.058], [5.674, 9.379, 24.58], [8.114, 5.882, 24.52], [1.005, 8.366, 19.735], [8.084, 7.626, 22.565], [6.241, 7.919, 19.924], [4.202, 2.489, 20.823], [5.352, 0.629, 22.765], [0.229, 1.87, 18.37], [7.688, 8.023, 16.804], [7.02, 1.95, 12.588], [9.334, 9.876, 14.191], [4.444, 4.248, 18.943], [1.728, 5.584, 13.068], [6.912, 8.865, 14.959], [5.708, 0.552, 15.872], [3.19, 8.91, 11.93], [6.13, 2.92, 17.204], [6.256, 9.17, 17.496], [0.634, 5.067, 18.225], [7.969, 6.685, 15.088], [5.9, 6.79, 13.346], [8.57, 3.888, 15.556], [7.192, 2.692, 19.806], [0.716, 1.354, 11.892], [2.119, 7.873, 15.499], [10.171, 5.443, 14.174], [3.935, 7.646, 18.772], [6.275, 0.375, 19.972], [1.33, 4.142, 17.002], [1.256, 0.319, 18.194]]}, "structure_after_r2SCAN": {"cell_angstrom": [10.5, 10.5, 30.0], "elements": "O O O O O Si Si O Si Si Si O Si Si O O O Si O Si Si O O Si Si Si O O O O O Si O O O O O O O O Si O O O Si O O O O O O O O Si O O O Si Si O Si Si Si O Si O Si O O O O O Hf O O O Hf O Hf O O O O O O O Hf O O O Hf Hf O O O O Hf O O O O O O Hf Hf O Hf O Hf O O Hf O O Hf Hf O O Hf O Hf O Hf O Hf O Hf O O Hf O Hf O O Hf O O O O O O O Hf Hf Sr Sr O O O Sr Sr O O Tc O O O O Sr Tc Sr O O O O", "tags": "101011000000111100101101001100010011001110100001010111001011010010110110211222221212112212212221212111111112222111222112211211122212121221211211111111111111111111111", "positions_angstrom": [[8.533, 6.041, 12.591], [6.463, 9.793, 5.404], [6.902, 4.185, 12.014], [7.145, 3.904, 5.784], [2.696, 2.828, 12.727], [9.351, 0.873, 9.139], [5.062, 9.721, 6.242], [4.737, 3.018, 6.328], [2.286, 0.317, 6.321], [1.471, 7.931, 7.59], [6.609, 5.971, 8.677], [3.157, 4.156, 8.057], [2.747, 4.418, 12.272], [7.906, 5.301, 11.308], [1.147, 8.07, 9.211], [2.719, 0.279, 12.798], [5.326, 6.929, 8.302], [5.747, 4.28, 6.519], [4.338, 4.733, 12.206], [3.699, 2.698, 7.517], [0.138, 8.79, 10.297], [4.516, 1.651, 11.299], [3.79, 0.089, 5.685], [3.737, 1.502, 12.788], [8.681, 3.822, 6.352], [6.807, 9.943, 8.671], [10.362, 10.344, 9.84], [8.035, 0.966, 14.738], [4.597, 8.189, 6.132], [6.177, 4.528, 8.07], [0.676, 4.201, 8.696], [3.643, 1.317, 9.934], [8.748, 3.639, 7.972], [8.982, 10.395, 5.464], [0.764, 8.917, 11.752], [6.897, 6.029, 10.257], [1.889, 9.407, 7.033], [8.011, 6.479, 7.956], [9.718, 2.266, 9.927], [7.72, 0.766, 9.093], [2.145, 3.887, 9.346], [4.516, 2.015, 8.736], [4.965, 1.353, 13.79], [9.978, 0.842, 7.68], [9.97, 1.032, 6.065], [5.452, 10.163, 7.781], [8.366, 7.775, 5.641], [2.266, 2.327, 9.885], [2.732, 6.909, 7.338], [10.007, 2.324, 13.691], [0.962, 0.732, 5.457], [10.19, 1.498, 16.305], [3.22, 10.311, 9.9], [9.234, 2.007, 15.091], [9.45, 2.54, 5.705], [2.49, 1.681, 7.195], [8.448, -0.101, 11.747], [7.912, 9.303, 5.982], [7.932, 8.997, 11.135], [6.652, 9.158, 10.069], [9.066, 6.73, 6.696], [5.693, 4.812, 13.018], [4.341, 6.862, 6.992], [4.889, 5.607, 6.088], [7.385, 7.04, 13.665], [9.337, 5.275, 6.014], [9.71, 3.755, 9.247], [9.115, 8.186, 10.312], [0.046, 7.358, 7.026], [2.349, 4.737, 10.682], [9.111, 4.654, 10.446], [7.828, 9.237, 7.616], [9.484, 8.907, 22.768], [6.47, 5.65, 17.215], [0.068, 5.954, 17.189], [0.097, 0.158, 22.489], [6.816, 7.157, 23.86], [5.664, 1.907, 24.299], [4.225, 1.905, 22.779], [2.856, 8.899, 24.241], [8.918, 8.899, 20.638], [0.412, 5.408, 24.305], [5.802, 3.932, 14.353], [5.665, 5.411, 24.299], [9.623, 3.715, 18.43], [9.162, 0.009, 18.518], [6.816, 3.658, 23.865], [2.855, 5.402, 24.253], [1.688, 8.394, 16.643], [0.098, 3.656, 22.492], [9.481, 1.908, 22.771], [2.712, 7.262, 20.147], [2.819, 0.156, 22.294], [5.344, 3.655, 22.483], [2.856, 1.898, 24.258], [7.413, 8.145, 12.363], [9.483, 5.408, 22.768], [3.889, 8.806, 20.543], [0.412, 1.905, 24.308], [0.552, 7.372, 14.422], [9.429, 8.617, 16.308], [8.781, 7.395, 18.376], [9.397, 5.435, 20.657], [5.043, 9.024, 18.788], [8.393, 3.685, 20.209], [6.962, 5.063, 19.928], [6.812, 4.058, 16.033], [5.346, 7.154, 22.473], [4.227, 5.404, 22.778], [2.822, 7.143, 22.293], [8.103, 1.911, 24.237], [8.1, 7.023, 20.183], [2.598, 5.939, 15.79], [4.519, 0.263, 17.834], [1.564, 7.153, 23.878], [1.563, 3.652, 23.884], [8.072, 3.657, 22.28], [1.767, 5.258, 19.183], [5.318, 5.691, 18.927], [8.072, 0.162, 22.28], [6.813, 0.158, 23.862], [3.92, 5.456, 20.613], [10.439, 8.82, 18.058], [8.103, 8.908, 24.229], [3.004, 3.558, 20.131], [9.446, 1.869, 20.591], [8.097, 0.268, 20.192], [2.82, 3.645, 22.3], [0.413, 8.905, 24.306], [4.229, 8.904, 22.771], [1.443, 2.766, 19.161], [1.565, 0.153, 23.88], [3.269, 8.222, 14.307], [0.1, 7.158, 22.484], [5.342, 1.806, 18.794], [5.664, 8.907, 24.292], [8.104, 5.411, 24.232], [1.017, 7.83, 19.423], [8.074, 7.155, 22.277], [6.234, 7.458, 19.644], [4.162, 2.015, 20.539], [5.342, 0.157, 22.477], [0.116, 1.428, 18.258], [7.727, 7.503, 16.574], [7.007, 1.685, 12.507], [9.41, 9.441, 14.053], [4.422, 3.778, 18.675], [1.83, 5.325, 13.152], [7.301, 8.36, 14.707], [5.862, 0.128, 15.684], [3.148, 8.718, 11.694], [6.173, 2.481, 16.987], [6.233, 8.645, 17.17], [0.66, 4.577, 17.98], [7.918, 6.056, 15.002], [5.915, 6.374, 13.314], [8.645, 3.472, 15.587], [7.15, 2.215, 19.604], [0.718, 1.189, 11.867], [2.072, 7.444, 15.256], [10.228, 4.952, 14.196], [3.924, 7.165, 18.494], [6.236, -0.105, 19.678], [1.355, 3.721, 16.713], [1.198, -0.089, 18.195]]}, "run_times": ["melt and quench of 2 cells with the learned potential PET-MAD, 64 runs (165 atoms): 2,570 to 5,866 s each on 4 vCPUs (AMD EPYC, Intel Xeon).", "r²SCAN relaxation, 127 runs (165 atoms): 171 to 1,228 s each on 16 vCPUs (AMD EPYC, Intel Xeon).", "HSE06 single point, 4 runs (165 atoms): 699 to 2,235 s each on 16 vCPUs (AMD EPYC, Intel Xeon)."]}